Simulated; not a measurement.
{"formula": "SrS", "space_group": "Fm-3m", "property": "relaxed structure and ground state", "method": {"name": "rev-vdW-DF2", "program": "VASP 6.6.1", "in_general": "The crystal is relaxed with density functional theory in VASP, a plane-wave PAW code, using rev-vdW-DF2, a nonlocal van der Waals functional, with spin. DFT starts from a learned potential's guess (PET-MAD or PET-OMat) where that lies near the starting structure, and from the starting structure too where the guess goes far. A few collinear magnetic orders are tried wherever a moment survives, and the relaxation keeps the starting symmetry unless such an order lowers it. All this is at 0 K, for perfectly ordered crystals, without zero-point energy, spin–orbit coupling or a Hubbard U. VASP gives the energies, forces and stresses, and our own optimiser moves the atoms and the cell, with the stress corrected for the finite cutoff."}, "values": {"volume_Å3_per_atom": 27.1, "density_g_per_cm3": 3.67, "formation_energy_eV_per_atom": -2.295, "band_gap_eV": 2.41, "least_direct_gap_eV": 2.88, "magnetic_order": "none"}, "structure": {"cell": {"a": 6.008}, "sites": [["Sr", "4a", 0, 0, 0], ["S", "4b", 0.5, 0.5, 0.5]], "relaxed_in": "rev-vdW-DF2", "starting_structure": "a measured one from the Crystallography Open Database", "before_relaxation": {"space_group": "Fm-3m", "cell": {"a": 6.019}, "sites": [["Sr", "4a", 0, 0, 0], ["S", "4b", 0.5, 0.5, 0.5]]}}, "measured": ["Measured at an unlisted temperature: a = 6.019 Å (Rutt et al., Chemical Communications, 2006; COD 7101265). The relaxed volume is 0.6% smaller."], "notes_on_the_results": {"notes": ["Relaxed SrS: space group Fm-3m, 2 atoms in the primitive cell, 27.10 Å³ per atom, 3.67 g/cm³", "Neighbours: Sr has 6 S at 3.00 Å [SrS₆ octahedron]. S has 6 Sr at 3.00 Å.", "Formation energy: −2.295 eV per atom, from fcc Sr (space group Fm-3m) and orthorhombic S₈ (space group Fddd).", "Magnetism: no moments survive from a start with parallel spins.", "Band gap (rev-vdW-DF2): 2.41 eV, indirect, from Γ to X. The least direct gap is 2.88 eV, at X."]}, "run_times": {"this_calculation": ["VASP, rev-vdW-DF2 single point, 2 runs (2 atoms): 17 s (5×5×5 k-mesh, spin-polarised, light settings) and 19 s (7×7×7 k-mesh) on 16 vCPUs (AMD EPYC).", "The learned potential PET-OMat, finite-difference Hessian to precondition DFT's relaxation (2 atoms): 8 s on 4 vCPUs (AMD EPYC).", "VASP, rev-vdW-DF2 relaxation (2 atoms, 5×5×5 k-mesh, 3 steps): 42 s on 16 vCPUs (AMD EPYC).", "VASP, rev-vdW-DF2 single point with band energies (2 atoms, 6×6×6 k-mesh, bands at 52 k-points): 23 s on 16 vCPUs (Intel Xeon).", "Together these used 27 vCPU-minutes."]}}